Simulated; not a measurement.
{"formula": "Zr6MnP2", "space_group": "P-62m", "property": "plasma frequency and Fermi velocity", "method": {"name": "r²SCAN", "program": "The DFT code and BoltzTraP2 26.3.1", "known_error": "In our tests on 28 metals, its plasma frequencies missed the measured ones by 13% in the median and were mostly too high, most of all in the magnets Fe and FeSn, at 1.7 and 2.6 times the measured."}, "notes": ["BoltzTraP2 interpolated the bands from 728 irreducible k-points. The sums over the Fermi surface are at 300 K, without spin–orbit coupling, averaged over magnetic domains. The plasma frequency is Drude's, unscreened. All electrons are taken to have one mean free path λ, which isn't calculated. Correlations that make electrons heavier are left out.", "These are the figures of the magnetic order that is given, and can change much with that order.", "The remaining notes are on the crystal's structure and ground state.", "r²SCAN can give a metal moments that are too large, or that the real one lacks, and can choose the wrong order."], "structure": {"cell": {"a": 7.323, "c": 3.688}, "sites": [["Zr", "3f", 0.418, 0, 0], ["Zr", "3g", 0.7467, 0, 0.5], ["Mn", "1a", 0, 0, 0], ["P", "2d", "1/3", "2/3", 0.5]], "relaxed_in": "r²SCAN", "starting_structure": "a calculated one from the Open Quantum Materials Database"}, "values": {"plasma_frequency_eV": 1.96, "rms_fermi_velocity_1e5_m_per_s": 2.26, "resistivity_times_mean_free_path_1e-16_ohm_m2": 30.8, "lowest_plasma_frequency_eV": 1.6, "highest_plasma_frequency_eV": 2.53, "resistivity_times_mean_free_path_along_best_axis_1e-16_ohm_m2": 18.7, "resistivity_times_mean_free_path_along_worst_axis_1e-16_ohm_m2": 45.5}, "ground_state": {"method": "r²SCAN", "program": "dft", "energy_above_hull_meV_per_atom": 92, "magnetic_order": "antiferromagnetic"}, "notes_on_the_results": {"notes": ["The plasma frequency is 1.60 eV in the ab plane and 2.53 along c, with a root mean square of 1.96. On their own k-mesh, these sums have 0.55 states per eV and atom at the Fermi level.", "The resistivity times λ is 45.5 × 10⁻¹⁶ Ω m² in the ab plane and 18.7 along c, with a harmonic mean of 30.8."]}, "run_times": {"this_property": ["r²SCAN single point with band energies, 8 runs (18 atoms, 264 k-points, spin-polarised): from 35 s (bands at 54 k-points) to 1.9 min (bands at 320 k-points) on 16 vCPUs (AMD EPYC), summing to 11 min.", "BoltzTraP2, band interpolation and Boltzmann transport, 4 runs (18 atoms): from 6 s (18 bands, 54 irreducible k-points) to 10 s (20 bands, 728 irreducible k-points) on 4 vCPUs (AMD EPYC), summing to 29 s.", "Together these used 3.0 vCPU-hours."]}}